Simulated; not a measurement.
{"formula": "SnAs2Se4", "space_group": "R-3m", "property": "one free layer's structure and bands, and the energy to peel it off the crystal", "method": {"name": "r²SCAN+rVV10, with HSE06 for the gap that is marked so", "program": "our DFT code", "known_error": "In our tests its exfoliation energies lay within the wide scatter of measurements for three crystals and 35% under the one measurement for a fourth, the gaps of 11 monolayers were on average a fifth narrower than tunnelling spectra give on a substrate (which itself narrows them), and the ionisation energies of three dichalcogenides were within 0.15 eV of the usual values on a substrate, so that with the narrow gaps their affinities came out 0.4 to 0.6 eV too large, while wide-gap BN's ionisation energy was 1.5 eV too small. Those tests were all without HSE06."}, "notes": ["The layer's other figures leave out spin–orbit coupling.", "The shortest contact between the crystal's layers is Se–Se.", "The layer was relaxed with about 14 Å of vacuum between its images, keeping its symmetry, and wasn't tested for distortions or unstable vibrations. Its cell is converged to about 0.3% by its stress, with any steps made between relaxations in fixed cells.", "The space group and the ground state are the bulk crystal's, as are the sizes of the errors in the later notes, though their warnings about the method hold for the layer too."], "caution": "Some of these results are doubtful; see the notes after them.", "values": {"exfoliation_energy_meV_per_Å2": 20.6, "exfoliation_energy_meV_per_atom": 38, "layer_band_gap_eV": 0.54, "layer_gap_is_direct": false, "layer_least_direct_gap_eV": 0.84, "layer_valence_top_at": "a point 0.2 of the way from Γ to K", "layer_conduction_bottom_at": "Γ", "layer_band_gap_hse06_eV": 0.68, "layer_band_gap_with_spin_orbit_eV": 0.5, "layer_ionisation_energy_eV": 5.29, "layer_electron_affinity_eV": 4.75, "layer_magnetic_order": "none", "layer_thickness_between_outermost_nuclei_Å": 10.02, "layer_strain_when_freed_percent": -0.4, "layer_spacing_in_the_crystal_Å": 12.82, "shortest_contact_between_layers_Å": 3.62}, "structure": {"free_layer": {"layer_group_in_its_standard_setting": "p-3m1", "cell": {"a": 3.873, "b": 3.873, "gamma": 120.0}, "columns": ["element", "x", "y", "height_Å"], "atoms": [["Sn", 0.0, 0.0, 0.0], ["As", 0.6667, 0.3333, -3.624], ["As", 0.3333, 0.6667, 3.624], ["Se", 0.0, 0.0, -5.009], ["Se", 0.3333, 0.6667, -1.876], ["Se", 0.6667, 0.3333, 1.876], ["Se", 0.0, 0.0, 5.009]], "relaxed_in": "r²SCAN+rVV10"}, "bulk_crystal": {"cell": {"a": 3.888, "c": 38.449}, "sites": [["Sn", "3a", 0, 0, 0], ["As", "6c", 0, 0, 0.4272], ["Se", "6c", 0, 0, 0.1298], ["Se", "6c", 0, 0, 0.2848]], "relaxed_in": "r²SCAN+rVV10", "starting_structure": "a guess, made by putting other elements into a structure that a learned potential had relaxed, and scaling its cell"}}, "ground_state": {"method": "r²SCAN+rVV10", "program": "our DFT code", "energy_above_hull_meV_per_atom": 80, "magnetic_order": "none"}, "repeats": [{"of": "the peeling of one layer", "report": ["VASP repeated the free layer in r²SCAN+rVV10, with its atoms where our DFT code left them, and our DFT code's figures are in brackets: its gap is 0.53 eV (0.54), its least direct gap is 0.31 eV more than that (0.30), its highest filled level lies 5.29 eV below the vacuum's (5.29), its lowest empty one 4.76 eV (4.75) and the exfoliation energy is 19.8 meV/Å² (20.6). The band edges were looked for on a mesh, at the special points and where our DFT code has them, in the cell that it finds for the bands, with no further search."]}], "notes_on_the_results": {"notes": ["Where the edges lie is less sure than the gap, since other valleys may come close.", "In HSE06, by our DFT code, at the same positions and without spin–orbit coupling, the layer's gap is 0.68 eV, indirect by 0.35 eV. The crystal's gap in HSE06 is 0.57 eV.", "In our DFT code's r²SCAN+rVV10, the layer's gap is 0.50 eV with spin–orbit coupling and 0.54 eV without.", "The remaining notes are on the crystal's structure and ground state.", "In r²SCAN+rVV10, a gap as narrow as this crystal's is often half the real one, or less."]}, "run_times": {"this_property": ["Our DFT code, r²SCAN+rVV10 single point, 7 runs (7 atoms): from 6 s (49 k-points, cell with vacuum) to 13 s (192 k-points) on 4 vCPUs (AMD EPYC), summing to 63 s.", "Our DFT code, r²SCAN+rVV10 single point (7 atoms, 192 k-points): 8 s on 16 vCPUs (AMD EPYC).", "Our DFT code, r²SCAN+rVV10 relaxation in a fixed cell, 3 runs (7 atoms, 64 k-points, cell with vacuum): from 12 s (6 steps) to 13 s (4 steps) on 4 vCPUs (AMD EPYC), summing to 37 s.", "Our DFT code, r²SCAN+rVV10 single point with band energies, 2 runs (7 atoms, 64 k-points, bands at 72 k-points, cell with vacuum): 8 s each on 16 vCPUs (AMD EPYC).", "Our DFT code, r²SCAN+rVV10 single point with band energies, 4 runs (7 atoms, 64 k-points, bands at 31 k-points, cell with vacuum): 10 to 13 s each on 4 vCPUs (AMD EPYC), summing to 46 s.", "Our DFT code, HSE06 single point with band energies, 2 runs (7 atoms, 98 k-points): 27 s (bands at 7 k-points) and 41 s (bands at 4 k-points, cell with vacuum) on 16 vCPUs (AMD EPYC).", "Our DFT code, r²SCAN+rVV10+SOC single point with band energies (7 atoms, 49 k-points, bands at 12 k-points, cell with vacuum): 8 s on 16 vCPUs (AMD EPYC).", "Together these used 36 vCPU-minutes."]}}